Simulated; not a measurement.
{"formula": "BaCuSi2", "space_group": "Pmmn", "property": "optical response and colour of a metal", "method": {"name": "r²SCAN", "program": "dft", "known_error": "In our tests on 21 metals, its reflectance near 633 nm missed the measured one by 4 percentage points in the median, but by 19 to 28 in copper, TiN and AuAl₂, and in an earlier test by 38 in VN."}, "notes": ["The spectrum is that of independent particles, without local fields or spin–orbit coupling. The free electrons' damping isn't calculated, but taken as 0.1 eV. The transitions between bands are smeared by 0.1 eV, and their lifetimes, which would smooth peaks and dips, are left out.", "A reflectance is a flat surface's at normal incidence, and the colour is that of its mirror reflection in daylight. They and ε are means over polarisations. The film is free-standing and has that mean ε, and the sunlight is AM1.5G. The sphere is far smaller than the wavelength, and a value for a range is a mean over photon energy. The dip is the lowest clear local minimum from 390 to 750 nm, and its place is only rough.", "r²SCAN puts the filled d bands of Cu too high, so any transitions from them begin too low, in a true metal by some tenths of an eV.", "The lowest plasmon is taken as the first energy at which ε₁ rises through zero with an ε₂ under 2, or under 5 if that zero is sharp. The strongest peak of energy loss can lie far higher. Over 8 eV ε₁ often grazes zero, so the plasmon can be many eV wide, and another zero could have counted. Its energy hasn't been tested against measurement."], "structure": {"origin_choice": 2, "cell": {"a": 4.065, "b": 6.55, "c": 6.552}, "sites": [["Ba", "2a", 0.25, 0.25, 0.1238], ["Cu", "2b", 0.25, 0.75, 0.4203], ["Si", "4e", 0.25, 0.0598, 0.6365]], "relaxed_in": "r²SCAN", "starting_structure": "a calculated one from the Alexandria database"}, "values": {"unscreened_plasma_energy_of_free_electrons_eV": 3.69, "least_unscreened_plasma_energy_over_polarisations_eV": 0.84, "polarisation_of_plasmon_and_onset": "along a", "lowest_plasmon_eV": 12.0, "interband_onset_eV": null, "reflectance_percent": {"450 nm": 49, "550 nm": 47, "633 nm": 41, "650 nm": 40}, "permittivity_at_633_nm": {"ε1": 12, "ε2": 12}, "dip_in_reflectance": {"wavelength_nm": 670, "reflectance_percent": 40}, "interband_ε2": {"0.5 eV": 10, "0.75 eV": 8.4, "1 eV": 11, "1.25 eV": 14, "1.5 eV": 12, "2 eV": 12, "3 eV": 18, "5 eV": 6.7}, "colour_CIELAB": {"L*": 74, "a*": -4, "b*": -3, "C*": 5}, "sunlight_absorbed_by_an_opaque_piece_percent": 53, "daylight_through_a_10_nm_film_percent": 26, "width_of_hyperbolic_range_eV": 0.51, "absorption_of_a_small_sphere_in_water_um2_per_um3": {"400 to 700 nm": 10, "700 to 1350 nm": 5.7}, "mean_interband_ε2_from_800_to_2500_nm": 11}, "ground_state": {"method": "r²SCAN", "program": "dft", "energy_above_hull_meV_per_atom": 70, "magnetic_order": "none"}, "notes_on_the_results": {"notes": ["The free electrons' plasma energy is 3.69 eV (4.5 along a, 4.5 along b and 0.8 along c). The plasmon is given for light polarised along a, where the crystal conducts best. That polarisation's ε₁ first rises through zero at 0.95 eV, but with an ε₂ of 14 that is too damped to count as a plasmon. The lowest zero that is sharp, or has little loss, is the plasmon at 12.00 eV.", "Up to 8 eV, the mean ε₂ of the transitions between bands has local peaks of 14 at 1.2 eV and 19 at 2.4 eV. For light polarised along a, the ε₂ of the transitions between bands is already over 1 at 0.3 eV, the lowest energy that is looked at, so no onset is given. A clear window, in which it stays under 1 just above the plasmon, is looked for only where the plasmon lies under 5 eV.", "At 633 nm, depending on the polarisation, it reflects 43% along a, 41% along b and 39% along c, a contrast of 3 points by the unrounded values.", "Between 0.5 and 5 eV, a small sphere of it in water absorbs with its most prominent peak at 1.72 eV, where its cross-section for each volume is 7.5 μm² per μm³ and ε is 3.2 + 14i for the polarisation that absorbs most. By 5 eV that cross-section has risen further, to 83. The sphere's plasmon needs ε₁ near −3.5 and a small ε₂.", "From 0.3 eV, the lowest energy that is looked at, to 0.81 eV the crystal is hyperbolic: ε₁ is negative for one polarisation and positive for another, and in both larger in size than ε₂. The loss matters least at 0.56 eV, where ε is −52 + 19i along a, −40 + 27i along b and 13 + 3.6i along c. Its upper end is set by the negative ε₁, and just beyond it ε is −9.2 + 9.9i along a."]}, "run_times": {"this_property": ["r²SCAN single point with independent-particle optics (8 atoms, 350 k-points, 175-point k-mesh for the optics, 98 bands, k·p interpolation between the k-points): 36 s on 4 vCPUs (AMD EPYC)."]}}